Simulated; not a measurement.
{"formula": "LaSe2F", "space_group": "P-1", "property": "spin–orbit splittings at the band edges", "method": {"name": "r²SCAN with spin–orbit coupling", "program": "dft", "known_error": "In our tests on 11 semiconductors with no atom heavier than tellurium, r²SCAN's split-off energies were typically 5% under the measured ones (in Carrier and Wei, arXiv:cond-mat/0403409), while its gaps are usually too narrow, and its spin splittings have had only one test against measurement (Sakano et al., arXiv:1205.3005)."}, "notes": ["The bands, and so the gap, were made self-consistent with spin–orbit coupling, with no atom moved.", "The crystal has an inversion, which with time reversal keeps every level twofold, so no band's spins are split.", "Coordinates of k are in the reciprocal axes of the conventional cell.", "The remaining notes are on the crystal's structure and ground state.", "The gap in r²SCAN is typically 20 to 30% too narrow, by our tests."], "structure": {"cell": {"a": 4.219, "b": 5.843, "c": 8.449, "alpha": 94.98, "beta": 97.52, "gamma": 110.47}, "sites": [["La", "2i", 0.2049, 0.0214, 0.2928], ["Se", "2i", 0.0732, 0.5409, 0.6457], ["Se", "2i", 0.4815, 0.1938, 0.9745], ["F", "2i", 0.315, 0.085, 0.5815]], "relaxed_in": "r²SCAN", "starting_structure": "a calculated one from the Alexandria database"}, "values": {"r²SCAN_gap_without_the_coupling_eV": 1.15, "r²SCAN_gap_with_the_coupling_eV": 1.14, "valence_top_at": "zone-boundary point k = (0, 0.5, −0.5)", "conduction_bottom_at": "zone-boundary point k = (0.5, −0.5, 0)", "valence_spin_splitting_meV": 0, "valence_spin_splitting_coefficient_α_eV_Å": 0, "conduction_spin_splitting_meV": 0, "conduction_spin_splitting_coefficient_α_eV_Å": 0}, "ground_state": {"method": "r²SCAN", "program": "dft", "energy_above_hull_meV_per_atom": 67, "magnetic_order": "none"}, "notes_on_the_results": {"notes": ["Without the coupling, neither edge is a threefold level that lies clear of the other bands, so no split-off energy is given."]}, "run_times": {"this_property": ["r²SCAN+SOC single point with band energies (8 atoms, 56 k-points, with a search for the band edges over many further k-points): 15 s on 16 vCPUs (AMD EPYC)."]}}